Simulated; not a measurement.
{"formula": "Ca6Se5S", "space_group": "C2/m", "property": "Bader charges", "method": {"name": "r²SCAN+rVV10, with Bader's analysis of the density", "program": "our DFT code", "known_error": "In our tests on over 100 crystals, our DFT code's and VASP's mean charges of an element differed by 0.01 e in the median, and by about 0.3 e at most, in perchlorates, where our DFT code's match a calculation with all the electrons."}, "notes": ["A Bader charge is not an oxidation state: in a salt it's usually smaller, and in an alloy it also counts how the atoms share the space.", "Our own script averages the atoms' charges, and gives any maximum of the density on a bond between two like atoms of a non-metal or metalloid to those atoms.", "The remaining notes are on the crystal's structure and ground state.", "The gap in r²SCAN+rVV10 is typically 20 to 30% too narrow, by our tests."], "structure": {"cell": {"a": 7.19, "b": 12.452, "c": 7.188, "beta": 109.48}, "sites": [["Ca", "4i", 0.2551, 0, 0.7468], ["Ca", "8j", 0.246, 0.3364, 0.7471], ["Se", "2a", 0, 0, 0], ["Se", "4g", 0, 0.3324, 0], ["Se", "4h", 0, 0.1667, 0.5], ["S", "2d", 0, 0.5, 0.5]], "relaxed_in": "r²SCAN+rVV10", "starting_structure": "a calculated one from the Alexandria database"}, "values": {"mean_charges_e": {"Ca": 1.5, "Se": -1.49, "S": -1.54}, "mean_basin_volumes_Å3": {"Ca": 13.7, "Se": 37.4, "S": 34.3}}, "ground_state": {"method": "r²SCAN+rVV10", "program": "our DFT code", "energy_above_hull_meV_per_atom": 5, "magnetic_order": "none"}, "run_times": {"this_property": ["Our DFT code, r²SCAN+rVV10 single point with Bader charges (12 atoms, 135 k-points): 11 s on 16 vCPUs (AMD EPYC)."]}}